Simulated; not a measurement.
{"formula": "La4N2Te2S", "space_group": "C2/m", "property": "effective masses", "method": {"name": "r²SCAN+rVV10 without spin–orbit coupling or phonons, as the bare bands' conductivity masses, averaged over each edge's carriers at 300 K", "program": "The DFT code and BoltzTraP2 26.3.1", "known_error": "In our tests against HSE06 with spin–orbit coupling, r²SCAN's mean masses were 8% off for the electrons of 12 semiconductors and 13% off for the holes of nine, which were mostly too light."}, "notes": ["A carrier's mass is the harmonic mean over directions.", "The distance to the next band is the least at one k-point, among the states within 0.1 eV of the edge.", "Spin–orbit coupling on its heavy atoms can change the masses markedly.", "The remaining notes are on the crystal's structure and ground state.", "Without spin–orbit coupling, a narrow gap in r²SCAN+rVV10 of a compound of Sb, Te, Hg or Tl can be too wide as well as too narrow."], "structure": {"cell": {"a": 15.764, "b": 4.182, "c": 7.666, "beta": 109.65}, "sites": [["La", "4i", 0.21, 0, 0.1558], ["La", "4i", 0.4636, 0, 0.2346], ["N", "4i", 0.3281, 0, 0.0208], ["Te", "4i", 0.1319, 0, 0.5364], ["S", "2a", 0, 0, 0]], "relaxed_in": "r²SCAN+rVV10", "starting_structure": "a calculated one from the Alexandria database"}, "values": {"electron_mass_mₑ": 0.8, "electron_masses_by_direction_mₑ": {"along b": 0.38, "at 10° from c": 1.0, "at 10° from the normal to the bc plane": 7.8}, "electron_density_of_states_mass_mₑ": 1.3, "effective_density_of_conduction_states_at_300_K_per_cm3": 3.8e+19, "conduction_bottom_at": "Γ", "distance_to_the_next_conduction_band_eV": 1.22, "hole_mass_mₑ": 0.65, "hole_masses_by_direction_mₑ": {"at 7° from the normal to the bc plane": 0.31, "at 7° from c": 0.88, "along b": 4.7}, "hole_density_of_states_mass_mₑ": 1.1, "effective_density_of_valence_states_at_300_K_per_cm3": 2.8e+19, "valence_top_at": "Γ", "distance_to_the_next_valence_band_eV": 0.3}, "ground_state": {"method": "r²SCAN+rVV10", "program": "dft", "energy_above_hull_meV_per_atom": 0, "magnetic_order": "none"}, "run_times": {"this_property": ["r²SCAN+rVV10 single point with band energies, 5 runs (9 atoms, 96 k-points): from 10 s (bands at 69 k-points) to 25 s (bands at 320 k-points) on 16 vCPUs (AMD EPYC), summing to 88 s.", "BoltzTraP2, band interpolation and Boltzmann transport (9 atoms, 3 bands, 538 irreducible k-points): 6 s on 4 vCPUs (AMD EPYC).", "Together these used 24 vCPU-minutes."]}}